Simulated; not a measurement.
{"formula": "Ra3In2O5Br2", "space_group": "I4/mmm", "property": "refractive index and optical absorption", "method": {"name": "r²SCAN by independent particles, moved to HSE06's gap, without excitons, local fields, phonons or spin–orbit coupling", "program": "dft", "known_error": "In our tests on 54 crystals with direct gaps over 1.2 eV, it missed the refractive index measured below the gap by 3% on average, while Abbe numbers were about a quarter too high, and absorption near the edge was often only half the measured."}, "notes": ["The onsets share the error of HSE06's gap. In our tests on 31 oxides and halides of Zn, Cd, Ga, In, Ge, Sn or Sb, HSE06's gap was nearly always narrower than the measured one, by 0.55 eV on average.", "The remaining notes are on the crystal's structure and ground state.", "Nearly all the compounds of Ra from which the hull is built are copies of like elements' compounds, so a missing competing phase is likelier than usual.", "The gap of an oxide of Zn, Cd, In or tetravalent Sn in r²SCAN is often half the real one."], "caution": "Some of these results are doubtful; see the notes after them.", "structure": {"cell": {"a": 4.329, "c": 26.867}, "sites": [["Ra", "2a", 0, 0, 0], ["Ra", "4e", 0, 0, 0.1532], ["In", "4e", 0, 0, 0.423], ["O", "2b", 0, 0, 0.5], ["O", "8g", 0, 0.5, 0.0872], ["Br", "4e", 0, 0, 0.2958]], "relaxed_in": "r²SCAN", "starting_structure": "a guess, made by putting other elements into another crystal's structure, with its cell estimated from like compounds, by learned potentials and a fit to DFT's volumes"}, "values": {"refractive_index_at_long_wavelengths": 1.99, "electronic_permittivity": 3.95, "refractive_index_at_589_nm": 2.05, "refractive_index_at_589_nm_by_polarisation": {"across c": 2.06, "along c": 2.03}, "birefringence_at_long_wavelengths": 0.028, "birefringence_at_589_nm": 0.034, "abbe_number": null, "onset_of_direct_absorption_at_1_per_μm_eV": 3.03, "onset_above_band_gap_eV": 0.65, "onset_of_direct_absorption_at_10_per_μm_eV": 4.45, "direct_absorption_at_589_nm_per_μm": 0, "efficiency_of_an_ideal_solar_cell_0.5_μm_thick_by_direct_absorption_percent": 3.2}, "ground_state": {"method": "r²SCAN", "program": "dft", "energy_above_hull_meV_per_atom": 1, "magnetic_order": "none"}, "notes_on_the_results": {"notes": ["Every transition is moved up by 0.83 eV, which makes the least direct gap 3.01 eV, as in HSE06. The band gap in HSE06 is 2.38 eV, and without phonons nothing is absorbed between the two.", "The transition across r²SCAN's least direct gap, at Γ, is allowed: its Kane energy 2|p|²/m is 3.62 eV, as a mean over polarisations (5.4 across c and 0.00 along c). That is summed over the 2 transitions within about 0.03 eV of the lowest. Another strong transition lies only 0.06 eV higher, and isn't counted.", "The polarisations' onsets lie close together: their spread, from where one reaches 1 per μm to where all do, is 0.06 eV.", "Up to 10 eV, the mean ε₂, smoothed by 0.1 eV, has peaks of 0.85 at 3.4 eV and 5.5 at 8.5 eV.", "The mean index rises by 0.0575 from 656 to 486 nm, for an Abbe number of 18.3, which doesn't count, since with phonons the crystal would absorb some of that light across its indirect gap.", "Sunlight (AM1.5G) offers 7.8 mA/cm² above the band gap of 2.38 eV, of which a film 500 nm thick on a mirror, with no reflection at its front, absorbs 1.7 by direct transitions. With only the radiative loss of a perfect absorber with that gap, a film's efficiency would be 3.2%. With so indirect a gap a real film also absorbs with a phonon's help, as silicon does, and could be far more efficient.", "Spin–orbit coupling, which is left out, narrows the least direct gap by 0.19 eV, and may move the onsets by as much."]}, "run_times": {"this_property": ["HSE06 single point with band energies (12 atoms, 49 k-points, bands at 3 k-points): 19 s on 32 vCPUs (Intel Xeon).", "r²SCAN single point with independent-particle optics, 2 runs (12 atoms, 100 k-points): 44 s (1 k-point for the optics, 35 empty bands) and 11 min (64 empty bands, k·p interpolation between the k-points) on 4 vCPUs (Intel Xeon).", "Together these used 56 vCPU-minutes."]}}